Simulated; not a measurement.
{"formula": "SrSbAs", "space_group": "Cmm2", "property": "orbital make-up of the electronic states", "method": {"name": "r²SCAN+rVV10, with Löwdin's projections of the states", "program": "our DFT code", "known_error": "In our tests on 61 crystals, our DFT code and VASP agreed within 0.05 eV on a centre and 1 point on a share nine times in ten, but another choice of orbitals often changes a share by 10 to 60% of itself, and typically moves a centre by 0.1 eV, or by 0.3 for an early metal's d and 0.7 for a metal's p."}, "notes": ["Our DFT code projects the states on free atoms' orbitals, made orthogonal by Löwdin's method, and our own script averages over energy, so counts and shares are approximate.", "A shell's centre is the mean energy of the middle 80% of its filled states, over all its element's atoms, and its marks are the means around their 10% and 90% points. Its count includes its share of the bonds, so a formally empty shell has one too.", "Energies are from the Fermi level, and states are counted down to −17 eV. A shell may have gaps between its marks, so its centre is a mean and needn't be a level. Weight in a distant band can pull a mark far out, and the centre too.", "Densities of states are of both spins, and are converged to about 5%, except beside narrow peaks and in dips. Those at the Fermi level are averaged over about 0.1 eV, so beside a steep edge they take in its tail.", "The rest of the states lies in shells that aren't named, such as most elements' outer s, or in no orbital, as between the atoms. Most metals' empty p shells aren't projected on, so their neighbours' counts and shares take in part of that weight.", "The empty d shell of Sr is projected on for the shares, and not for the counts.", "The d shell of Sr is wide enough to take in part of the neighbours' states, so its weight at the Fermi level can be too high.", "These states are calculated without spin–orbit coupling, which would split Sb 5p."], "caution": "The crystal's structure or ground state is in some doubt; see the notes after the results.", "values": {"filled_shells": {"Sb 5s": {"electrons_per_atom": 1.8, "centre_eV": -8.92, "lower_mark_eV": -11.1, "upper_mark_eV": -4.3}, "Sb 5p": {"electrons_per_atom": 3.7, "centre_eV": -2.34, "lower_mark_eV": -6.2, "upper_mark_eV": -0.6}, "As 4s": {"electrons_per_atom": 1.8, "centre_eV": -10.77, "lower_mark_eV": -12.9, "upper_mark_eV": -5.8}, "As 4p": {"electrons_per_atom": 3.9, "centre_eV": -2.88, "lower_mark_eV": -6.1, "upper_mark_eV": -0.9}}, "states_at_the_fermi_level_per_eV_per_atom": 0.26, "mean_states_per_eV_per_atom_in_ranges_from_the_fermi_level": {"−1.5 to 0 eV": 0.54, "−0.3 to 0 eV": 0.32, "0 to 0.3 eV": 0.24, "0 to 1.5 eV": 0.25}, "shares_at_the_fermi_level_percent": {"Sb 5p": 42, "As 4p": 28, "Sr 4d": 20, "Sb 5s": 4, "As 4s": 3, "the rest": 3}, "states_at_the_fermi_level_per_eV_per_atom_of_its_element": {"Sr 4d": 0.16, "Sb 5s": 0.03, "Sb 5p": 0.33, "As 4s": 0.021, "As 4p": 0.22}}, "structure": {"cell": {"a": 4.29, "b": 18.147, "c": 4.433}, "sites": [["Sr", "4e", 0, 0.1504, 0], ["Sb", "2a", 0, 0, 0.4959], ["Sb", "2b", 0, 0.5, 0.0546], ["As", "4e", 0, 0.2871, 0.4996]], "relaxed_in": "r²SCAN+rVV10", "starting_structure": "a calculated one from the Alexandria database"}, "ground_state": {"method": "r²SCAN+rVV10", "program": "our DFT code", "energy_above_hull_meV_per_atom": 6, "magnetic_order": "none"}, "notes_on_the_results": {"notes": ["Within 1.5 eV of the Fermi level the density of states, per eV and atom and averaged over about 0.1 eV, is highest (0.76) at the lower end of that range. Within 1.5 eV of the Fermi level it is lowest (0.17) at +0.45 eV.", "The remaining notes are on the crystal's structure and ground state.", "The crystal lies 6 meV per atom above another structure of this formula, one from Alexandria in space group P2_1/m."]}, "run_times": {"this_property": ["Our DFT code, r²SCAN+rVV10 single point with density of states, 2 runs (6 atoms, 648 k-points, 3,840-point k-mesh for the density of states): 35 to 72 s each on 16 vCPUs.", "Of these, the runs added for the analysis of the shells (methods run: r²SCAN+rVV10) used 19 vCPU-minutes.", "Of these, the runs added for the analysis of the Fermi level (methods run: r²SCAN+rVV10) used 9.3 vCPU-minutes.", "A calculation may also rest on runs that weren't added for it."]}}